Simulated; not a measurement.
{"formula": "Cs3Cd2PuCl9", "space_group": "P-3m1", "property": "magnetic ground state among collinear orders", "method": {"name": "r²SCAN+rVV10", "program": "dft", "known_error": "On compounds of Ce, Yb and the actinides in our tests, it told rightly whether a magnet has a net moment or is an antiferromagnet in 29 of 41, and gave moments to 30 of 43 that have no magnetic order."}, "notes": ["The moments are spins alone, and a site's is that within a sphere whose radius is about 0.4 of its atom's shortest bond.", "The values with spin–orbit coupling rest on a further run, with no atom moved and the spins started along c. All the others leave it out. A small change in an actinide's spin doesn't show that the coupling matters little.", "A partly filled 5f shell has several states in r²SCAN, and a calculation can end in one that is up to 0.1 eV per atom above the lowest, with another gap and another ranking of the magnetic orders. In our tests, r²SCAN's volumes for metals with moments on plutonium ran from 6% too small to 10% too large. In our tests, r²SCAN put plutonium's dihalides, Pu₂Cl₅ and Pu₂Br₅ 50 to 150 meV per atom below mixtures of the metal and the trihalide. That is doubtful, since a study of the phase diagram of Pu and PuCl₃ found no lower chloride (Los Alamos report LADC-5728).", "The moments on plutonium are the spins alone, without the orbital moment, which opposes the spin and is usually as large or larger. The real moments on plutonium, and their order, may be quite different, and in many such metals they vanish. With five 5f electrons plutonium's real moment is about 1 μB at most, and with six it is zero, so a larger spin here doesn't mean a larger real moment.", "DFT can miss strong correlation in the 5f bands of plutonium, so the real states at the Fermi level may be quite different.", "Without a U, r²SCAN+rVV10 can turn an insulating oxide or halide with moments into a metal.", "r²SCAN+rVV10 can give a metal moments that are too large, or that the real one lacks, and can choose the wrong order."], "caution": "Some of these results are doubtful; see the notes after them.", "structure": {"cell": {"a": 7.589, "c": 9.281}, "sites": [["Cs", "1a", 0, 0, 0], ["Cs", "2d", "1/3", "2/3", 0.3224], ["Cd", "2d", "1/3", "2/3", 0.8448], ["Pu", "1b", 0, 0, 0.5], ["Cl", "3e", 0.5, 0, 0], ["Cl", "6i", 0.1716, 0.8284, 0.6691]], "relaxed_in": "r²SCAN+rVV10", "starting_structure": "a calculated one from the Alexandria database"}, "values": {"magnetic_order": "antiferromagnetic", "kind_of_order_is_decided_in_this_method": false, "net_moment_μB_per_formula_unit": 0.0, "site_moments_μB": {"Pu": [5.08, -5.08]}, "with_spin_orbit": {"sizes_of_spin_moments_μB": {"Pu": 4.88}}, "without_it_on_the_same_k_points": {"sizes_of_spin_moments_μB": {"Pu": 5.08}}, "list_of_orders_from_another_structure_or_filling": [{"order": "the ground state's order (spins opposed in 2/3 of the Pu–Pu pairs at 7.56 Å and none at 9.37 Å)", "energy_meV_per_magnetic_atom": -62}, {"order": "spins opposed in 2/3 of the Pu–Pu pairs at 7.56 Å and all at 9.37 Å", "energy_meV_per_magnetic_atom": -62}, {"order": "spins opposed in none of the Pu–Pu pairs at 7.56 Å and all at 9.37 Å", "energy_meV_per_magnetic_atom": -8.8}, {"order": "parallel spins", "energy_meV_per_magnetic_atom": 0}]}, "ground_state": {"method": "r²SCAN+rVV10", "program": "dft", "energy_above_hull_meV_per_atom": 59}, "notes_on_the_results": {"notes": ["By their coarse meshes of k-points, the list's energies can be several meV off.", "The magnetic order is undecided, since the lowest states are too close to rank with confidence. One of them has a net moment of 5.7 μB per formula unit, and the values are for another. Spins are opposed in 2/3 of the Pu–Pu pairs at 7.59 Å and in none at 9.28 Å. The spins form alternating (100) layers, 6.6 Å apart. With its spins parallel, the net moment is 5.67 μB per formula unit, which counts the spin outside the spheres too.", "This is the lowest state found from six collinear starts. The list's distances and energies, per Pu, are from rougher runs with fewer k-points, on the structure to which parallel spins first relaxed. With the two compared states relaxed and with the full k-points, this state lies 2.8 meV per Pu below parallel spins.", "Parallel spins gain 51 meV per Pu on leaving the crystal's symmetry, under which the electrons share a degenerate level's orbitals equally. That comes from filling some of those orbitals rather than others, together with the distortion, and mostly from the filling if the atoms hardly move. The comparison of the orders allows for it.", "Spin–orbit coupling, which the search of orders leaves out, splits an f shell's levels by itself, so the real crystal may gain nothing by distorting.", "In its magnetic order, a distortion shifts atoms by up to 0.02 Å, which is averaged out in the structure that is given.", "The list is from before parallel spins gained 51 meV per Pu, so its differences hold much of that gain, and aren't couplings of the spins."]}}